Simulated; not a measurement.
{"formula": "Zr3Ti2Zn", "space_group": "P4/mmm", "property": "magnetic ground state among collinear orders", "method": {"name": "r²SCAN", "program": "dft", "known_error": "On metals with no moment on V to Ni or in an f shell in our tests, it told rightly whether a magnet has a net moment or is an antiferromagnet in 4 of 7, gave moments to 7 of 18 that have no magnetic order, and made weak magnets' moments several times too large. Its competing phases and elements may have used any of our builds. Put on one zero, their energies agreed within 0.13 meV per atom in nine of ten, but about one magnetic run in fifty ended in another state."}, "notes": ["The moments are spins alone, and a site's is that within a sphere whose radius is about 0.4 of its atom's shortest bond.", "r²SCAN can give a metal moments that are too large, or that the real one lacks, and can choose the wrong order."], "caution": "Some of these results are doubtful; see the notes after them.", "values": {"magnetic_order": "antiferromagnetic", "kind_of_order_is_decided_in_this_method": true, "net_moment_μB_per_formula_unit": 0.0, "site_moments_μB": {"Ti": [1.42, -1.42], "Zn": [0.04, -0.04]}, "list_of_orders": [{"order": "the ground state's order (spins opposed in all of the Ti–Ti pairs at 3.42 Å, all at 3.51 Å and none at 6.74 Å)", "energy_meV_per_magnetic_atom": -139}, {"order": "spins opposed in all of the Ti–Ti pairs at 3.42 Å, none at 3.51 Å and none at 6.74 Å", "energy_meV_per_magnetic_atom": -98}, {"order": "parallel spins (0.4 μB on Zr and 1.1 μB on Ti)", "energy_meV_per_magnetic_atom": 0}, {"order": "spins opposed in none of the Ti–Ti pairs at 3.42 Å, none at 3.51 Å and all at 6.74 Å (0.4 μB on Zr and 1.1 μB on Ti)", "energy_meV_per_magnetic_atom": 3.3}]}, "structure": {"cell": {"a": 3.418, "c": 10.254}, "sites": [["Zr", "1a", 0, 0, 0], ["Zr", "2g", 0, 0, 0.3407], ["Ti", "2h", 0.5, 0.5, 0.1712], ["Zn", "1d", 0.5, 0.5, 0.5]], "relaxed_in": "r²SCAN", "starting_structure": "a calculated one from the Alexandria database"}, "ground_state": {"method": "r²SCAN", "program": "dft", "energy_above_hull_meV_per_atom": 34}, "notes_on_the_results": {"notes": ["By their coarse meshes of k-points, the list's energies can be several meV off.", "The crystal's relaxation moved far from the starting structure.", "Spins are opposed in all of the Ti–Ti pairs at 3.42 Å and in all at 3.51 Å.", "This is the lowest state found from 23 collinear starts. The list's distances and energies, per Ti, are from rougher runs with fewer k-points, on one structure close to the final one. With the two compared states relaxed and with the full k-points, this state lies 122 meV per Ti below the state without moments."]}}